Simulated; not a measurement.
{"formula": "C16H6F4N4", "space_group": "P2_1/c", "property": "refractive index and optical absorption", "method": {"name": "r²SCAN+rVV10 by independent particles, moved to HSE06's gap, without excitons, local fields, phonons or spin–orbit coupling", "program": "dft", "known_error": "In our tests on three crystals of molecules or rare-gas atoms the refractive index was 6 to 9% too high, partly because their relaxed cells are denser than the measured ones."}, "notes": ["Local fields, which are strong in a molecule or a molecular ion, would lower the index most along its bonds, and can halve the birefringence.", "The onsets rest on HSE06's gap, which is too narrow in such crystals, and leave out excitons, which lower a real edge and so take back much of that error, or reverse it. In our two tests, that gap lay 0.3 and 0.4 eV above the measured edge of absorption.", "The remaining notes are on the crystal's structure and ground state.", "In a crystal of molecules, the gap in r²SCAN+rVV10 was typically 35 to 45% narrower than by G₀W₀ in our tests."], "structure": {"cell": {"a": 13.109, "b": 6.177, "c": 7.744, "beta": 91.19}, "sites": [["C", "4e", 0.0271, 0.0105, 0.329], ["C", "4e", 0.0769, 0.508, 0.1329], ["C", "4e", 0.1013, 0.0038, 0.4578], ["C", "4e", 0.1535, 0.5164, 0.2626], ["C", "4e", 0.2222, 0.5238, 0.3698], ["C", "4e", 0.3035, 0.5314, 0.4905], ["C", "4e", 0.3387, 0.1327, 0.1044], ["C", "4e", 0.3698, 0.7039, 0.5233], ["H", "4e", 0.3075, 0.2076, 0.6228], ["H", "4e", 0.3724, 0.636, 0.9682], ["H", "4e", 0.4934, 0.733, 0.701], ["N", "4e", 0.4191, 0.0665, 0.1973], ["N", "4e", 0.4369, 0.6383, 0.6444], ["F", "4e", 0.0556, 0.0189, 0.165], ["F", "4e", 0.1989, 0.0106, 0.4134]], "relaxed_in": "r²SCAN+rVV10", "starting_structure": "a measured one from the Crystallography Open Database"}, "values": {"refractive_index_at_long_wavelengths": 1.9, "electronic_permittivity": 3.72, "refractive_index_at_589_nm": 1.99, "refractive_index_at_589_nm_by_polarisation": {"along b": 1.67, "at 42° from c": 1.71, "at 43° from a": 2.59}, "birefringence_at_long_wavelengths": 0.736, "birefringence_at_589_nm": 0.919, "abbe_number": 11, "onset_of_direct_absorption_at_1_per_μm_eV": 3.53, "onset_above_band_gap_eV": 0.0, "onset_of_direct_absorption_at_10_per_μm_eV": 3.56, "direct_absorption_at_589_nm_per_μm": 0, "efficiency_of_an_ideal_solar_cell_0.5_μm_thick_by_direct_absorption_percent": 1.1}, "ground_state": {"method": "r²SCAN+rVV10", "program": "dft", "energy_above_hull_meV_per_atom": 458, "magnetic_order": "none"}, "notes_on_the_results": {"notes": ["Every transition is moved up by 0.67 eV, which makes the least direct gap 3.53 eV, as in HSE06. That is also its band gap.", "The transition across r²SCAN+rVV10's least direct gap, at Γ, is allowed: its Kane energy 2|p|²/m is 1.97 eV, as a mean over polarisations.", "Some polarisation reaches 1 per μm at 3.53 eV, and at 4.36 eV all of them do, a spread of 0.83 eV. The first polarisation lies at 39° from a and the last along b, 90° apart.", "Up to 11 eV, the mean ε₂, smoothed by 0.1 eV, has 6 peaks, of which the lowest in energy and the most prominent are 6.5 at 3.9 eV, 6.6 at 5.7 eV, 2.4 at 6.8 eV and 1.9 at 8.0 eV.", "The mean indices, the absorption, its onsets and the efficiency are from n and k averaged over the three principal polarisations, whose permittivities are the eigenvalues of the complex tensor. The electronic permittivity is the mean of those eigenvalues in the static limit, and so needn't be the mean index squared.", "The remaining notes are on the crystal's structure and ground state.", "Its volume ends 6% smaller than in the measured structure from which it began. The calculation leaves out thermal and zero-point expansion."]}, "run_times": {"this_property": ["HSE06 single point with band energies (60 atoms, 18 k-points, bands at 6 k-points): 75 s on 32 vCPUs (Intel Xeon).", "r²SCAN+rVV10 single point with independent-particle optics (60 atoms, 36 k-points, 18-point k-mesh for the optics, 267 bands, k·p interpolation between the k-points): 74 s on 16 vCPUs (Intel Xeon).", "r²SCAN+rVV10 single point with independent-particle optics (60 atoms, 36 k-points, 1 k-point for the optics, 85 empty bands): 33 s on 16 vCPUs (Intel Xeon).", "Together these used 69 vCPU-minutes."]}}